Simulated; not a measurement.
{"material": "amorphous Ca₂Y₂O₅ on GaN", "family": "amorphous insulators on GaN and silicon carbide", "design": {"channel": "GaN", "host": "Y", "guest": "Ca", "share": 0.5, "nitrogen": 0}, "what": "one periodic stack of partly crystallised Ca₂Y₂O₅ and GaN(0001), with two interfaces", "formula": "Ca24Ga120Y24H18N120O69", "method": "Quenched from the melt with the learned potential PET-MAD, and partly relaxed in r²SCAN with the channel's inner planes held. The barriers use this stack's line-up, HSE06 edges for the channel, and dielectric-dependent PBE0 edges for the vibrating glass. The channel is two mirrored halves, whose backs are capped with hydrogen and face each other across a gap.", "check_against_measurements": {"summary": "Barriers for holes were compared with 18 photoemission values from three groups, mostly of simple oxides on GaN. A change of insulator within one group's values was 0.63 eV off, against 1.03 eV for predicting no change, but among the metal oxides alone it was hardly better than predicting no change. Barriers for electrons failed the same check (1.6 eV off, no better than no change), and oxynitrides, the interface's own dipole and the other properties are unchecked.", "properties": {"barrier for holes": {"bar": "missed, with an error in a change of 0.63 eV, where 0.5 was allowed and predicting no change gives 1.03", "least_change_taken_as_resolved": "0.65 eV"}}, "failed": {"barrier for electrons": "an error in a change of 1.63 eV, against a bar of 0.50 and 1.60 for predicting no change"}}, "known_limit": "Against 12 measured cases on GaN and SiC, ten of this method's conduction edges were within about 0.8 eV, as often high as low. MgO's was about 3 eV too low, and that of an oxide of Al and Ti 1.5 eV too high. So a change in the barrier for electrons between insulators was no better than predicting none.", "caveats": ["By our own rule, a cell is partly crystallised if its cations' strongest Bragg peak is over half a perfect crystal's. Glassy ones have 0.15 to 0.4 of it, and some lie between.", "The hybrid's gaps of these glasses can miss those of real films by about 2 eV either way. Silica's is 9.9 eV against a measured 8.9 (Afanas'ev and Stesmans, 2000), and MgO's barriers on GaN are 2.3 eV for holes and 0.1 for electrons, against a measured 1.2 and 2.8 (Supardan and colleagues, 2019)."], "quench_ps": 13.8, "partly_crystallised": true, "strongest_bragg_peak_of_the_cations": 0.556, "barriers_ev": {"electrons": 1.628, "holes": 0.547}, "r2scan_gap_at_one_k_point_ev": 2.091, "largest_force_left_ev_angstrom": 0.31, "structure_from_learned_potential": {"lattice_angstrom": [[9.567, 5.524, 0.0], [-9.567, 5.524, 0.0], [0.0, 0.0, 47.83]], "sites_fractional": [["Ga", 0.9981, 0.5085, 0.5886], ["Ga", 0.1859, 0.8408, 0.5874], ["Ga", 0.0036, 0.0052, 0.5795], ["Ga", 0.1802, 0.3643, 0.5869], ["Ga", 0.3228, 0.6519, 0.5851], ["Ga", 0.3302, 0.1744, 0.59], ["Ga", 0.517, 0.5069, 0.5884], ["Ga", 0.662, 0.8371, 0.5883], ["Ga", 0.5108, 0.0133, 0.5874], ["Ga", 0.6717, 0.3355, 0.5787], ["Ga", 0.8447, 0.6848, 0.5875], ["Ga", 0.8541, 0.176, 0.587], ["N", 0.1646, 0.6674, 0.5725], ["N", 0.3426, 0.0148, 0.5742], ["N", 0.1679, 0.1814, 0.5746], ["N", 0.3542, 0.5047, 0.571], ["N", 0.492, 0.8335, 0.5747], ["N", 0.5013, 0.3327, 0.5738], ["N", 0.675, 0.6775, 0.5738], ["N", 0.8328, 0.9999, 0.5728], ["N", 0.6841, 0.174, 0.572], ["N", 0.8338, 0.5109, 0.5731], ["N", 0.0173, 0.8444, 0.5725], ["N", 0.0081, 0.3481, 0.573], ["Ga", 0.1661, 0.6666, 0.5322], ["Ga", 0.3343, 0.002, 0.5332], ["Ga", 0.1691, 0.1708, 0.5323], ["Ga", 0.3363, 0.5007, 0.5314], ["Ga", 0.4984, 0.8328, 0.5331], ["Ga", 0.4978, 0.3333, 0.5321], ["Ga", 0.6673, 0.6679, 0.5331], ["Ga", 0.8309, 0.9993, 0.5316], ["Ga", 0.6683, 0.1655, 0.5313], ["Ga", 0.8359, 0.5034, 0.5318], ["Ga", 0.0023, 0.8332, 0.5316], ["Ga", 0.001, 0.3355, 0.5325], ["N", 0.0, 0.5, 0.5189], ["N", 0.1667, 0.8333, 0.5189], ["N", 0.0, 0.0, 0.5189], ["N", 0.1667, 0.3333, 0.5189], ["N", 0.3333, 0.6667, 0.5189], ["N", 0.3333, 0.1667, 0.5189], ["N", 0.5, 0.5, 0.5189], ["N", 0.6667, 0.8333, 0.5189], ["N", 0.5, 0.0, 0.5189], ["N", 0.6667, 0.3333, 0.5189], ["N", 0.8333, 0.6667, 0.5189], ["N", 0.8333, 0.1667, 0.5189], ["Ga", 0.0, 0.5, 0.478], ["Ga", 0.1667, 0.8333, 0.478], ["Ga", 0.0, 0.0, 0.478], ["Ga", 0.1667, 0.3333, 0.478], ["Ga", 0.3333, 0.6667, 0.478], ["Ga", 0.3333, 0.1667, 0.478], ["Ga", 0.5, 0.5, 0.478], ["Ga", 0.6667, 0.8333, 0.478], ["Ga", 0.5, 0.0, 0.478], ["Ga", 0.6667, 0.3333, 0.478], ["Ga", 0.8333, 0.6667, 0.478], ["Ga", 0.8333, 0.1667, 0.478], ["N", 0.1667, 0.6667, 0.4646], ["N", 0.3333, 1.0, 0.4646], ["N", 0.1667, 0.1667, 0.4646], ["N", 0.3333, 0.5, 0.4646], ["N", 0.5, 0.8333, 0.4646], ["N", 0.5, 0.3333, 0.4646], ["N", 0.6667, 0.6667, 0.4646], ["N", 0.8333, 1.0, 0.4646], ["N", 0.6667, 0.1667, 0.4646], ["N", 0.8333, 0.5, 0.4646], ["N", 0.0, 0.8333, 0.4646], ["N", 1.0, 0.3333, 0.4646], ["Ga", 0.1667, 0.6667, 0.4237], ["Ga", 0.3333, 1.0, 0.4237], ["Ga", 0.1667, 0.1667, 0.4237], ["Ga", 0.3333, 0.5, 0.4237], ["Ga", 0.5, 0.8333, 0.4237], ["Ga", 0.5, 0.3333, 0.4237], ["Ga", 0.6667, 0.6667, 0.4237], ["Ga", 0.8333, 1.0, 0.4237], ["Ga", 0.6667, 0.1667, 0.4237], ["Ga", 0.8333, 0.5, 0.4237], ["Ga", 0.0, 0.8333, 0.4237], ["Ga", 1.0, 0.3333, 0.4237], ["N", 0.0, 0.5, 0.4103], ["N", 0.1667, 0.8333, 0.4103], ["N", 0.0, 0.0, 0.4103], ["N", 0.1667, 0.3333, 0.4103], ["N", 0.3333, 0.6667, 0.4103], ["N", 0.3333, 0.1667, 0.4103], ["N", 0.5, 0.5, 0.4103], ["N", 0.6667, 0.8333, 0.4103], ["N", 0.5, 0.0, 0.4103], ["N", 0.6667, 0.3333, 0.4103], ["N", 0.8333, 0.6667, 0.4103], ["N", 0.8333, 0.1667, 0.4103], ["Ga", 0.0, 0.5, 0.3694], ["Ga", 0.1667, 0.8333, 0.3694], ["Ga", 0.0, 0.0, 0.3694], ["Ga", 0.1667, 0.3333, 0.3694], ["Ga", 0.3333, 0.6667, 0.3694], ["Ga", 0.3333, 0.1667, 0.3694], ["Ga", 0.5, 0.5, 0.3694], ["Ga", 0.6667, 0.8333, 0.3694], ["Ga", 0.5, 0.0, 0.3694], ["Ga", 0.6667, 0.3333, 0.3694], ["Ga", 0.8333, 0.6667, 0.3694], ["Ga", 0.8333, 0.1667, 0.3694], ["N", 0.1667, 0.6667, 0.356], ["N", 0.3333, 1.0, 0.356], ["N", 0.1667, 0.1667, 0.356], ["N", 0.3333, 0.5, 0.356], ["N", 0.5, 0.8333, 0.356], ["N", 0.5, 0.3333, 0.356], ["N", 0.6667, 0.6667, 0.356], ["N", 0.8333, 1.0, 0.356], ["N", 0.6667, 0.1667, 0.356], ["N", 0.8333, 0.5, 0.356], ["N", 0.0, 0.8333, 0.356], ["N", 1.0, 0.3333, 0.356], ["H", 0.3333, 1.0, 0.3347], ["H", 0.1667, 0.1667, 0.3347], ["H", 0.3333, 0.5, 0.3347], ["H", 0.5, 0.8333, 0.3347], ["H", 0.6667, 0.6667, 0.3347], ["H", 0.6667, 0.1667, 0.3347], ["H", 0.8333, 0.5, 0.3347], ["H", 0.0, 0.8333, 0.3347], ["H", 1.0, 0.3333, 0.3347], ["Ga", 0.006, 0.5041, 0.0026], ["Ga", 0.1652, 0.8248, 0.0028], ["Ga", 0.011, 0.9983, 0.9976], ["Ga", 0.1595, 0.3327, 0.996], ["Ga", 0.3418, 0.663, 0.998], ["Ga", 0.3358, 0.1673, 0.0076], ["Ga", 0.4989, 0.4947, 0.994], ["Ga", 0.6742, 0.8361, 0.9982], ["Ga", 0.4904, 0.001, 0.0004], ["Ga", 0.6749, 0.326, 0.9949], ["Ga", 0.8307, 0.6625, 0.0069], ["Ga", 0.831, 0.1569, 0.0008], ["N", 0.1773, 0.665, 0.0151], ["N", 0.3263, 0.9969, 0.0163], ["N", 0.1686, 0.1705, 0.0127], ["N", 0.334, 0.4922, 0.0113], ["N", 0.5044, 0.8365, 0.0116], ["N", 0.5086, 0.3334, 0.0106], ["N", 0.6613, 0.661, 0.0121], ["N", 0.8428, 0.9962, 0.0132], ["N", 0.6649, 0.1622, 0.0132], ["N", 0.8305, 0.4949, 0.0134], ["N", 0.9986, 0.8292, 0.0142], ["N", 0.9959, 0.3293, 0.0135], ["Ga", 0.169, 0.6662, 0.055], ["Ga", 0.3332, 0.9986, 0.0563], ["Ga", 0.1649, 0.1679, 0.0543], ["Ga", 0.3328, 0.4983, 0.0526], ["Ga", 0.5003, 0.8333, 0.0532], ["Ga", 0.5044, 0.3368, 0.0536], ["Ga", 0.6634, 0.6659, 0.054], ["Ga", 0.8346, 0.9994, 0.0538], ["Ga", 0.6665, 0.1666, 0.0538], ["Ga", 0.8325, 0.4973, 0.0548], ["Ga", 0.001, 0.8349, 0.0552], ["Ga", 0.9997, 0.3321, 0.054], ["N", 0.0, 0.5, 0.0677], ["N", 0.1667, 0.8333, 0.0677], ["N", 0.0, 0.0, 0.0677], ["N", 0.1667, 0.3333, 0.0677], ["N", 0.3333, 0.6667, 0.0677], ["N", 0.3333, 0.1667, 0.0677], ["N", 0.5, 0.5, 0.0677], ["N", 0.6667, 0.8333, 0.0677], ["N", 0.5, 0.0, 0.0677], ["N", 0.6667, 0.3333, 0.0677], ["N", 0.8333, 0.6667, 0.0677], ["N", 0.8333, 0.1667, 0.0677], ["Ga", 0.0, 0.5, 0.1086], ["Ga", 0.1667, 0.8333, 0.1086], ["Ga", 0.0, 0.0, 0.1086], ["Ga", 0.1667, 0.3333, 0.1086], ["Ga", 0.3333, 0.6667, 0.1086], ["Ga", 0.3333, 0.1667, 0.1086], ["Ga", 0.5, 0.5, 0.1086], ["Ga", 0.6667, 0.8333, 0.1086], ["Ga", 0.5, 0.0, 0.1086], ["Ga", 0.6667, 0.3333, 0.1086], ["Ga", 0.8333, 0.6667, 0.1086], ["Ga", 0.8333, 0.1667, 0.1086], ["N", 0.1667, 0.6667, 0.122], ["N", 0.3333, 1.0, 0.122], ["N", 0.1667, 0.1667, 0.122], ["N", 0.3333, 0.5, 0.122], ["N", 0.5, 0.8333, 0.122], ["N", 0.5, 0.3333, 0.122], ["N", 0.6667, 0.6667, 0.122], ["N", 0.8333, 1.0, 0.122], ["N", 0.6667, 0.1667, 0.122], ["N", 0.8333, 0.5, 0.122], ["N", 0.0, 0.8333, 0.122], ["N", 1.0, 0.3333, 0.122], ["Ga", 0.1667, 0.6667, 0.1629], ["Ga", 0.3333, 1.0, 0.1629], ["Ga", 0.1667, 0.1667, 0.1629], ["Ga", 0.3333, 0.5, 0.1629], ["Ga", 0.5, 0.8333, 0.1629], ["Ga", 0.5, 0.3333, 0.1629], ["Ga", 0.6667, 0.6667, 0.1629], ["Ga", 0.8333, 1.0, 0.1629], ["Ga", 0.6667, 0.1667, 0.1629], ["Ga", 0.8333, 0.5, 0.1629], ["Ga", 0.0, 0.8333, 0.1629], ["Ga", 1.0, 0.3333, 0.1629], ["N", 0.0, 0.5, 0.1763], ["N", 0.1667, 0.8333, 0.1763], ["N", 0.0, 0.0, 0.1763], ["N", 0.1667, 0.3333, 0.1763], ["N", 0.3333, 0.6667, 0.1763], ["N", 0.3333, 0.1667, 0.1763], ["N", 0.5, 0.5, 0.1763], ["N", 0.6667, 0.8333, 0.1763], ["N", 0.5, 0.0, 0.1763], ["N", 0.6667, 0.3333, 0.1763], ["N", 0.8333, 0.6667, 0.1763], ["N", 0.8333, 0.1667, 0.1763], ["Ga", 0.0, 0.5, 0.2172], ["Ga", 0.1667, 0.8333, 0.2172], ["Ga", 0.0, 0.0, 0.2172], ["Ga", 0.1667, 0.3333, 0.2172], ["Ga", 0.3333, 0.6667, 0.2172], ["Ga", 0.3333, 0.1667, 0.2172], ["Ga", 0.5, 0.5, 0.2172], ["Ga", 0.6667, 0.8333, 0.2172], ["Ga", 0.5, 0.0, 0.2172], ["Ga", 0.6667, 0.3333, 0.2172], ["Ga", 0.8333, 0.6667, 0.2172], ["Ga", 0.8333, 0.1667, 0.2172], ["N", 0.1667, 0.6667, 0.2306], ["N", 0.3333, 1.0, 0.2306], ["N", 0.1667, 0.1667, 0.2306], ["N", 0.3333, 0.5, 0.2306], ["N", 0.5, 0.8333, 0.2306], ["N", 0.5, 0.3333, 0.2306], ["N", 0.6667, 0.6667, 0.2306], ["N", 0.8333, 1.0, 0.2306], ["N", 0.6667, 0.1667, 0.2306], ["N", 0.8333, 0.5, 0.2306], ["N", 0.0, 0.8333, 0.2306], ["N", 1.0, 0.3333, 0.2306], ["H", 0.3333, 1.0, 0.2519], ["H", 0.1667, 0.1667, 0.2519], ["H", 0.3333, 0.5, 0.2519], ["H", 0.5, 0.8333, 0.2519], ["H", 0.6667, 0.6667, 0.2519], ["H", 0.6667, 0.1667, 0.2519], ["H", 0.8333, 0.5, 0.2519], ["H", 0.0, 0.8333, 0.2519], ["H", 1.0, 0.3333, 0.2519], ["Y", 0.6729, 0.6148, 0.8708], ["Ca", 0.9909, 0.6587, 0.8869], ["Y", 0.8776, 0.4856, 0.8265], ["O", 0.915, 0.1763, 0.6232], ["Y", 0.2531, 0.0075, 0.9405], ["O", 0.7063, 0.3172, 0.9569], ["Y", 0.2923, 0.5124, 0.7065], ["Ca", 0.7715, 0.2931, 0.7693], ["O", 0.232, 0.8293, 0.6241], ["O", 0.1305, 0.9229, 0.6742], ["O", 0.0682, 0.5915, 0.8509], ["O", 0.1659, 0.6361, 0.6766], ["Ca", 0.2025, 0.9655, 0.7731], ["O", 0.8116, 0.9619, 0.8206], ["Y", 0.3993, 0.9109, 0.8815], ["O", 0.3683, 0.0384, 0.7324], ["O", 0.9533, 0.4958, 0.7839], ["Ca", 0.5747, 0.8496, 0.8246], ["Y", 0.5065, 0.4006, 0.8024], ["O", 0.5547, 0.5004, 0.6258], ["O", 0.1705, 0.8212, 0.9657], ["O", 0.8329, 0.2648, 0.6755], ["Ca", 0.9573, 0.8775, 0.7114], ["Y", 0.5534, 0.7056, 0.9296], ["O", 0.8563, 0.6744, 0.844], ["O", 0.4249, 0.3976, 0.7064], ["Y", 0.2493, 0.165, 0.8718], ["Ca", 0.5895, 0.169, 0.7076], ["O", 0.6411, 0.8481, 0.626], ["O", 0.0462, 0.7495, 0.7319], ["O", 0.6021, 0.8601, 0.7786], ["Ca", 0.8124, 0.0135, 0.8709], ["Y", 0.7197, 0.0582, 0.6494], ["O", 0.0345, 0.0586, 0.8549], ["O", 0.4883, 0.6446, 0.6754], ["O", 0.9678, 0.914, 0.7782], ["Y", 0.4625, 0.1175, 0.8261], ["O", 0.205, 0.3415, 0.8804], ["O", 0.6543, 0.3255, 0.8083], ["O", 0.5087, 0.9467, 0.6769], ["O", 0.8352, 0.9811, 0.6785], ["Ca", 0.2891, 0.3848, 0.9261], ["O", 0.0526, 0.5146, 0.9111], ["O", 0.9476, 0.5035, 0.6257], ["O", 0.2025, 0.8402, 0.9089], ["O", 0.4191, 0.7245, 0.7275], ["O", 0.3451, 0.2077, 0.7806], ["Ca", 0.9926, 0.2038, 0.8216], ["Ca", 0.0523, 0.3998, 0.6493], ["O", 0.579, 0.0364, 0.8508], ["Ca", 0.9569, 0.5285, 0.7114], ["O", 0.8727, 0.2954, 0.8432], ["O", 0.6244, 0.5456, 0.7679], ["Ca", 0.8871, 0.0011, 0.9372], ["Ca", 0.3807, 0.7369, 0.6493], ["Y", 0.8214, 0.9823, 0.7702], ["O", 0.0617, 0.0067, 0.9606], ["O", 0.8141, 0.1312, 0.9627], ["Y", 0.617, 0.8508, 0.7048], ["Y", 0.2286, 0.7376, 0.8195], ["O", 0.3761, 0.7328, 0.8522], ["Ca", 0.0737, 0.0895, 0.6573], ["Ca", 0.6995, 0.7049, 0.6502], ["O", 0.886, 0.7472, 0.6234], ["Ca", 0.7406, 0.3969, 0.6539], ["O", 0.073, 0.1122, 0.7235], ["Ca", 0.3782, 0.0459, 0.6496], ["Ca", 0.442, 0.8961, 0.7593], ["O", 0.1181, 0.3255, 0.9584], ["Ca", 0.6562, 0.5257, 0.72], ["Y", 0.1322, 0.4475, 0.7745], ["O", 0.2847, 0.9871, 0.8533], ["O", 0.3764, 0.9476, 0.7978], ["Y", 0.4941, 0.6455, 0.7645], ["O", 0.5616, 0.0794, 0.6228], ["O", 0.417, 0.2918, 0.8433], ["O", 0.0745, 0.7831, 0.8031], ["O", 0.2916, 0.1777, 0.6278], ["O", 0.9363, 0.2142, 0.7749], ["O", 0.3066, 0.4391, 0.7514], ["Ca", 0.704, 0.2446, 0.8762], ["O", 0.3071, 0.6669, 0.7836], ["O", 0.5049, 0.4884, 0.9555], ["Y", 0.2969, 0.237, 0.7376], ["O", 0.1844, 0.3213, 0.6713], ["O", 0.3612, 0.6546, 0.9595], ["O", 0.7519, 0.8159, 0.8965], ["O", 0.0174, 0.5324, 0.9655], ["O", 0.4987, 0.8607, 0.9163], ["O", 0.8307, 0.6025, 0.6784], ["Y", 0.4071, 0.3689, 0.6596], ["Y", 0.6149, 0.0652, 0.9372], ["O", 0.5223, 0.1291, 0.9053], ["O", 0.4494, 0.0401, 0.9648], ["Y", 0.034, 0.7182, 0.6507], ["O", 0.7042, 0.8385, 0.9607], ["O", 0.7402, 0.3789, 0.7291], ["O", 0.7298, 0.7742, 0.7295], ["O", 0.8316, 0.1752, 0.9053], ["O", 0.3128, 0.2008, 0.917], ["O", 0.0713, 0.4161, 0.7245], ["Y", 0.9317, 0.3432, 0.9424], ["Ca", 0.2447, 0.8444, 0.7062], ["O", 0.5455, 0.5979, 0.8295], ["Y", 0.3472, 0.5149, 0.8521], ["Y", 0.9666, 0.8809, 0.8256], ["Ca", 0.9055, 0.6776, 0.7698], ["O", 0.2327, 0.5184, 0.6158], ["O", 0.7371, 0.47, 0.8886], ["Y", 0.1972, 0.6797, 0.9399], ["Y", 0.9333, 0.1961, 0.7123], ["Ca", 0.5678, 0.3534, 0.9249], ["O", 0.1882, 0.4148, 0.8179], ["Ca", 0.0417, 0.3955, 0.8742], ["O", 0.5237, 0.26, 0.6696], ["O", 0.4785, 0.5473, 0.8953], ["O", 0.7172, 0.061, 0.7303]]}, "structure_after_r2scan": {"lattice_angstrom": [[9.567, 5.524, 0.0], [-9.567, 5.524, 0.0], [0.0, 0.0, 47.83]], "sites_fractional": [["Ga", 0.9933, 0.5019, 0.5892], ["Ga", 0.1805, 0.8353, 0.5882], ["Ga", 0.0009, 0.0031, 0.5809], ["Ga", 0.1773, 0.3608, 0.5873], ["Ga", 0.3195, 0.6493, 0.5857], ["Ga", 0.327, 0.1698, 0.5905], ["Ga", 0.5122, 0.5019, 0.5888], ["Ga", 0.658, 0.8315, 0.5887], ["Ga", 0.5076, 0.0094, 0.5881], ["Ga", 0.6686, 0.3332, 0.5797], ["Ga", 0.8402, 0.6795, 0.5877], ["Ga", 0.847, 0.1712, 0.5878], ["N", 0.1606, 0.6626, 0.5729], ["N", 0.3386, 0.0094, 0.5746], ["N", 0.1657, 0.1788, 0.5749], ["N", 0.3504, 0.5026, 0.5713], ["N", 0.4896, 0.8307, 0.5748], ["N", 0.4978, 0.329, 0.5739], ["N", 0.6708, 0.6725, 0.5739], ["N", 0.8296, 0.9965, 0.5732], ["N", 0.6792, 0.1708, 0.5724], ["N", 0.8314, 0.5073, 0.573], ["N", 0.0135, 0.8416, 0.5731], ["N", 0.004, 0.3422, 0.5735], ["Ga", 0.1654, 0.666, 0.5326], ["Ga", 0.334, 0.0015, 0.5336], ["Ga", 0.1685, 0.1703, 0.5328], ["Ga", 0.336, 0.5005, 0.5317], ["Ga", 0.498, 0.8326, 0.5334], ["Ga", 0.4975, 0.3329, 0.5325], ["Ga", 0.6667, 0.6673, 0.5333], ["Ga", 0.8309, 0.999, 0.5322], ["Ga", 0.6681, 0.1655, 0.5317], ["Ga", 0.8353, 0.5028, 0.532], ["Ga", 0.0021, 0.833, 0.5322], ["Ga", 0.0006, 0.335, 0.5329], ["N", 0.0, 0.5, 0.5189], ["N", 0.1667, 0.8333, 0.5189], ["N", 0.0, 0.0, 0.5189], ["N", 0.1667, 0.3333, 0.5189], ["N", 0.3333, 0.6667, 0.5189], ["N", 0.3333, 0.1667, 0.5189], ["N", 0.5, 0.5, 0.5189], ["N", 0.6667, 0.8333, 0.5189], ["N", 0.5, 0.0, 0.5189], ["N", 0.6667, 0.3333, 0.5189], ["N", 0.8333, 0.6667, 0.5189], ["N", 0.8333, 0.1667, 0.5189], ["Ga", 0.0, 0.5, 0.478], ["Ga", 0.1667, 0.8333, 0.478], ["Ga", 0.0, 0.0, 0.478], ["Ga", 0.1667, 0.3333, 0.478], ["Ga", 0.3333, 0.6667, 0.478], ["Ga", 0.3333, 0.1667, 0.478], ["Ga", 0.5, 0.5, 0.478], ["Ga", 0.6667, 0.8333, 0.478], ["Ga", 0.5, 0.0, 0.478], ["Ga", 0.6667, 0.3333, 0.478], ["Ga", 0.8333, 0.6667, 0.478], ["Ga", 0.8333, 0.1667, 0.478], ["N", 0.1667, 0.6667, 0.4646], ["N", 0.3333, 1.0, 0.4646], ["N", 0.1667, 0.1667, 0.4646], ["N", 0.3333, 0.5, 0.4646], ["N", 0.5, 0.8333, 0.4646], ["N", 0.5, 0.3333, 0.4646], ["N", 0.6667, 0.6667, 0.4646], ["N", 0.8333, 1.0, 0.4646], ["N", 0.6667, 0.1667, 0.4646], ["N", 0.8333, 0.5, 0.4646], ["N", 0.0, 0.8333, 0.4646], ["N", 1.0, 0.3333, 0.4646], ["Ga", 0.1667, 0.6667, 0.4237], ["Ga", 0.3333, 1.0, 0.4237], ["Ga", 0.1667, 0.1667, 0.4237], ["Ga", 0.3333, 0.5, 0.4237], ["Ga", 0.5, 0.8333, 0.4237], ["Ga", 0.5, 0.3333, 0.4237], ["Ga", 0.6667, 0.6667, 0.4237], ["Ga", 0.8333, 1.0, 0.4237], ["Ga", 0.6667, 0.1667, 0.4237], ["Ga", 0.8333, 0.5, 0.4237], ["Ga", 0.0, 0.8333, 0.4237], ["Ga", 1.0, 0.3333, 0.4237], ["N", 0.0, 0.5, 0.4103], ["N", 0.1667, 0.8333, 0.4103], ["N", 0.0, 0.0, 0.4103], ["N", 0.1667, 0.3333, 0.4103], ["N", 0.3333, 0.6667, 0.4103], ["N", 0.3333, 0.1667, 0.4103], ["N", 0.5, 0.5, 0.4103], ["N", 0.6667, 0.8333, 0.4103], ["N", 0.5, 0.0, 0.4103], ["N", 0.6667, 0.3333, 0.4103], ["N", 0.8333, 0.6667, 0.4103], ["N", 0.8333, 0.1667, 0.4103], ["Ga", 0.0, 0.5, 0.3694], ["Ga", 0.1667, 0.8333, 0.3694], ["Ga", 0.0, 0.0, 0.3694], ["Ga", 0.1667, 0.3333, 0.3694], ["Ga", 0.3333, 0.6667, 0.3694], ["Ga", 0.3333, 0.1667, 0.3694], ["Ga", 0.5, 0.5, 0.3694], ["Ga", 0.6667, 0.8333, 0.3694], ["Ga", 0.5, 0.0, 0.3694], ["Ga", 0.6667, 0.3333, 0.3694], ["Ga", 0.8333, 0.6667, 0.3694], ["Ga", 0.8333, 0.1667, 0.3694], ["N", 0.1667, 0.6667, 0.356], ["N", 0.3333, 1.0, 0.356], ["N", 0.1667, 0.1667, 0.356], ["N", 0.3333, 0.5, 0.356], ["N", 0.5, 0.8333, 0.356], ["N", 0.5, 0.3333, 0.356], ["N", 0.6667, 0.6667, 0.356], ["N", 0.8333, 1.0, 0.356], ["N", 0.6667, 0.1667, 0.356], ["N", 0.8333, 0.5, 0.356], ["N", 0.0, 0.8333, 0.356], ["N", 1.0, 0.3333, 0.356], ["H", 0.3333, 1.0, 0.3347], ["H", 0.1667, 0.1667, 0.3347], ["H", 0.3333, 0.5, 0.3347], ["H", 0.5, 0.8333, 0.3347], ["H", 0.6667, 0.6667, 0.3347], ["H", 0.6667, 0.1667, 0.3347], ["H", 0.8333, 0.5, 0.3347], ["H", 0.0, 0.8333, 0.3347], ["H", 1.0, 0.3333, 0.3347], ["Ga", 0.0042, 0.5024, 0.0029], ["Ga", 0.166, 0.8229, 0.002], ["Ga", 0.0113, 0.9948, 0.9983], ["Ga", 0.1515, 0.3262, 0.9958], ["Ga", 0.3359, 0.6593, 0.9979], ["Ga", 0.3334, 0.1651, 0.0069], ["Ga", 0.4924, 0.492, 0.9939], ["Ga", 0.6694, 0.8389, 0.996], ["Ga", 0.49, 0.0043, 0.0003], ["Ga", 0.67, 0.3288, 0.9969], ["Ga", 0.829, 0.6622, 0.0064], ["Ga", 0.8265, 0.1602, 0.0018], ["N", 0.1746, 0.663, 0.0154], ["N", 0.3241, 0.9955, 0.0161], ["N", 0.1665, 0.1681, 0.0131], ["N", 0.3284, 0.4882, 0.0114], ["N", 0.5005, 0.836, 0.0111], ["N", 0.5039, 0.3336, 0.0114], ["N", 0.6598, 0.6638, 0.0106], ["N", 0.8401, 0.9957, 0.0122], ["N", 0.6612, 0.1644, 0.0144], ["N", 0.8306, 0.4966, 0.014], ["N", 0.999, 0.8261, 0.0142], ["N", 0.9939, 0.3287, 0.0142], ["Ga", 0.1689, 0.6662, 0.0549], ["Ga", 0.3329, 0.9986, 0.0559], ["Ga", 0.1648, 0.1679, 0.0542], ["Ga", 0.3318, 0.4975, 0.0524], ["Ga", 0.4996, 0.8334, 0.0527], ["Ga", 0.5031, 0.3362, 0.0535], ["Ga", 0.6629, 0.6665, 0.0533], ["Ga", 0.8339, 0.9987, 0.0532], ["Ga", 0.6659, 0.1668, 0.0543], ["Ga", 0.8328, 0.4978, 0.0548], ["Ga", 0.0012, 0.8342, 0.0549], ["Ga", 1.0, 0.3323, 0.0542], ["N", 0.0, 0.5, 0.0677], ["N", 0.1667, 0.8333, 0.0677], ["N", 0.0, 0.0, 0.0677], ["N", 0.1667, 0.3333, 0.0677], ["N", 0.3333, 0.6667, 0.0677], ["N", 0.3333, 0.1667, 0.0677], ["N", 0.5, 0.5, 0.0677], ["N", 0.6667, 0.8333, 0.0677], ["N", 0.5, 0.0, 0.0677], ["N", 0.6667, 0.3333, 0.0677], ["N", 0.8333, 0.6667, 0.0677], ["N", 0.8333, 0.1667, 0.0677], ["Ga", 0.0, 0.5, 0.1086], ["Ga", 0.1667, 0.8333, 0.1086], ["Ga", 0.0, 0.0, 0.1086], ["Ga", 0.1667, 0.3333, 0.1086], ["Ga", 0.3333, 0.6667, 0.1086], ["Ga", 0.3333, 0.1667, 0.1086], ["Ga", 0.5, 0.5, 0.1086], ["Ga", 0.6667, 0.8333, 0.1086], ["Ga", 0.5, 0.0, 0.1086], ["Ga", 0.6667, 0.3333, 0.1086], ["Ga", 0.8333, 0.6667, 0.1086], ["Ga", 0.8333, 0.1667, 0.1086], ["N", 0.1667, 0.6667, 0.122], ["N", 0.3333, 1.0, 0.122], ["N", 0.1667, 0.1667, 0.122], ["N", 0.3333, 0.5, 0.122], ["N", 0.5, 0.8333, 0.122], ["N", 0.5, 0.3333, 0.122], ["N", 0.6667, 0.6667, 0.122], ["N", 0.8333, 1.0, 0.122], ["N", 0.6667, 0.1667, 0.122], ["N", 0.8333, 0.5, 0.122], ["N", 0.0, 0.8333, 0.122], ["N", 1.0, 0.3333, 0.122], ["Ga", 0.1667, 0.6667, 0.1629], ["Ga", 0.3333, 1.0, 0.1629], ["Ga", 0.1667, 0.1667, 0.1629], ["Ga", 0.3333, 0.5, 0.1629], ["Ga", 0.5, 0.8333, 0.1629], ["Ga", 0.5, 0.3333, 0.1629], ["Ga", 0.6667, 0.6667, 0.1629], ["Ga", 0.8333, 1.0, 0.1629], ["Ga", 0.6667, 0.1667, 0.1629], ["Ga", 0.8333, 0.5, 0.1629], ["Ga", 0.0, 0.8333, 0.1629], ["Ga", 1.0, 0.3333, 0.1629], ["N", 0.0, 0.5, 0.1763], ["N", 0.1667, 0.8333, 0.1763], ["N", 0.0, 0.0, 0.1763], ["N", 0.1667, 0.3333, 0.1763], ["N", 0.3333, 0.6667, 0.1763], ["N", 0.3333, 0.1667, 0.1763], ["N", 0.5, 0.5, 0.1763], ["N", 0.6667, 0.8333, 0.1763], ["N", 0.5, 0.0, 0.1763], ["N", 0.6667, 0.3333, 0.1763], ["N", 0.8333, 0.6667, 0.1763], ["N", 0.8333, 0.1667, 0.1763], ["Ga", 0.0, 0.5, 0.2172], ["Ga", 0.1667, 0.8333, 0.2172], ["Ga", 0.0, 0.0, 0.2172], ["Ga", 0.1667, 0.3333, 0.2172], ["Ga", 0.3333, 0.6667, 0.2172], ["Ga", 0.3333, 0.1667, 0.2172], ["Ga", 0.5, 0.5, 0.2172], ["Ga", 0.6667, 0.8333, 0.2172], ["Ga", 0.5, 0.0, 0.2172], ["Ga", 0.6667, 0.3333, 0.2172], ["Ga", 0.8333, 0.6667, 0.2172], ["Ga", 0.8333, 0.1667, 0.2172], ["N", 0.1667, 0.6667, 0.2306], ["N", 0.3333, 1.0, 0.2306], ["N", 0.1667, 0.1667, 0.2306], ["N", 0.3333, 0.5, 0.2306], ["N", 0.5, 0.8333, 0.2306], ["N", 0.5, 0.3333, 0.2306], ["N", 0.6667, 0.6667, 0.2306], ["N", 0.8333, 1.0, 0.2306], ["N", 0.6667, 0.1667, 0.2306], ["N", 0.8333, 0.5, 0.2306], ["N", 0.0, 0.8333, 0.2306], ["N", 1.0, 0.3333, 0.2306], ["H", 0.3333, 1.0, 0.2519], ["H", 0.1667, 0.1667, 0.2519], ["H", 0.3333, 0.5, 0.2519], ["H", 0.5, 0.8333, 0.2519], ["H", 0.6667, 0.6667, 0.2519], ["H", 0.6667, 0.1667, 0.2519], ["H", 0.8333, 0.5, 0.2519], ["H", 0.0, 0.8333, 0.2519], ["H", 1.0, 0.3333, 0.2519], ["Y", 0.615, 0.5407, 0.8707], ["Ca", 0.9522, 0.6356, 0.8905], ["Y", 0.8331, 0.4493, 0.8268], ["O", 0.8934, 0.167, 0.6243], ["Y", 0.2502, 0.9936, 0.9381], ["O", 0.7036, 0.3455, 0.9593], ["Y", 0.2679, 0.4717, 0.7096], ["Ca", 0.7374, 0.2614, 0.7698], ["O", 0.2181, 0.8159, 0.6249], ["O", 0.1115, 0.8977, 0.6759], ["O", 0.0147, 0.5714, 0.8527], ["O", 0.1404, 0.6131, 0.6773], ["Ca", 0.1546, 0.9192, 0.7755], ["O", 0.7689, 0.9274, 0.8218], ["Y", 0.3619, 0.8828, 0.8799], ["O", 0.3403, 0.0172, 0.7335], ["O", 0.9192, 0.462, 0.7849], ["Ca", 0.5302, 0.8191, 0.8248], ["Y", 0.4807, 0.3762, 0.8028], ["O", 0.5422, 0.4887, 0.6261], ["O", 0.1894, 0.8154, 0.9654], ["O", 0.8161, 0.2396, 0.6779], ["Ca", 0.9311, 0.8457, 0.7124], ["Y", 0.5397, 0.682, 0.928], ["O", 0.7747, 0.6143, 0.8382], ["O", 0.3958, 0.359, 0.7088], ["Y", 0.2226, 0.154, 0.8717], ["Ca", 0.5649, 0.1413, 0.7087], ["O", 0.6312, 0.8324, 0.6263], ["O", 0.0265, 0.729, 0.7352], ["O", 0.559, 0.8289, 0.7789], ["Ca", 0.7839, 0.9647, 0.8736], ["Y", 0.7041, 0.0351, 0.6508], ["O", 0.0009, 0.0226, 0.8556], ["O", 0.4742, 0.6124, 0.6769], ["O", 0.9302, 0.8823, 0.7801], ["Y", 0.4239, 0.0788, 0.8227], ["O", 0.1653, 0.3166, 0.8813], ["O", 0.6167, 0.2873, 0.8088], ["O", 0.4875, 0.9203, 0.678], ["O", 0.8122, 0.9537, 0.6801], ["Ca", 0.2611, 0.3681, 0.9257], ["O", 0.0257, 0.4978, 0.911], ["O", 0.9336, 0.4858, 0.626], ["O", 0.1706, 0.8166, 0.9083], ["O", 0.3927, 0.6858, 0.7286], ["O", 0.3185, 0.1671, 0.7857], ["Ca", 0.944, 0.1674, 0.8233], ["Ca", 0.0362, 0.3798, 0.6501], ["O", 0.5383, 0.0037, 0.85], ["Ca", 0.9376, 0.507, 0.7132], ["O", 0.8322, 0.2637, 0.8451], ["O", 0.5952, 0.5116, 0.7676], ["Ca", 0.9154, 0.0571, 0.9427], ["Ca", 0.3559, 0.704, 0.652], ["Y", 0.7777, 0.9422, 0.7709], ["O", 0.0591, 0.9933, 0.9617], ["O", 0.7914, 0.1408, 0.9645], ["Y", 0.591, 0.8196, 0.7068], ["Y", 0.1747, 0.6765, 0.8183], ["O", 0.3277, 0.6989, 0.8519], ["Ca", 0.0652, 0.0743, 0.6663], ["Ca", 0.6885, 0.6906, 0.6508], ["O", 0.8744, 0.7324, 0.624], ["Ca", 0.7272, 0.3723, 0.6561], ["O", 0.0597, 0.0911, 0.7195], ["Ca", 0.368, 0.0293, 0.6495], ["Ca", 0.3913, 0.848, 0.7598], ["O", 0.0888, 0.2883, 0.9591], ["Ca", 0.626, 0.4969, 0.7208], ["Y", 0.0927, 0.4064, 0.7747], ["O", 0.2763, 0.9994, 0.8555], ["O", 0.3272, 0.893, 0.7995], ["Y", 0.4536, 0.6069, 0.7698], ["O", 0.5564, 0.0719, 0.6238], ["O", 0.4084, 0.3287, 0.8484], ["O", 0.0286, 0.7445, 0.8058], ["O", 0.2889, 0.1679, 0.6283], ["O", 0.9005, 0.1774, 0.7744], ["O", 0.2744, 0.3934, 0.7552], ["Ca", 0.6629, 0.1978, 0.8771], ["O", 0.2581, 0.6243, 0.7811], ["O", 0.4935, 0.4782, 0.9555], ["Y", 0.2761, 0.198, 0.74], ["O", 0.1779, 0.3134, 0.6711], ["O", 0.347, 0.6334, 0.9602], ["O", 0.7107, 0.7517, 0.8926], ["O", 0.0192, 0.5219, 0.9658], ["O", 0.4492, 0.8137, 0.9156], ["O", 0.8176, 0.5844, 0.6797], ["Y", 0.3969, 0.3566, 0.6604], ["Y", 0.5924, 0.0135, 0.9367], ["O", 0.4843, 0.085, 0.9086], ["O", 0.457, 0.0525, 0.9652], ["Y", 0.0176, 0.6982, 0.6512], ["O", 0.6824, 0.8574, 0.9574], ["O", 0.7159, 0.3543, 0.7298], ["O", 0.7162, 0.759, 0.7322], ["O", 0.7886, 0.1272, 0.9077], ["O", 0.2884, 0.1857, 0.9168], ["O", 0.0455, 0.386, 0.726], ["Y", 0.8886, 0.3438, 0.9418], ["Ca", 0.2192, 0.8231, 0.7066], ["O", 0.4753, 0.5729, 0.8179], ["Y", 0.313, 0.4857, 0.8513], ["Y", 0.9114, 0.8358, 0.8265], ["Ca", 0.864, 0.6434, 0.771], ["O", 0.2253, 0.5113, 0.6166], ["O", 0.7025, 0.4261, 0.8916], ["Y", 0.1921, 0.6643, 0.9376], ["Y", 0.9024, 0.1662, 0.7149], ["Ca", 0.5391, 0.3185, 0.9281], ["O", 0.1271, 0.3967, 0.8222], ["Ca", 0.0149, 0.3853, 0.8721], ["O", 0.5106, 0.2429, 0.6709], ["O", 0.4352, 0.524, 0.895], ["O", 0.6857, 0.0297, 0.7313]]}, "definitions": "The barrier for holes is the channel's valence edge less the insulator's, and that for electrons is the insulator's conduction edge less the channel's. By our own rule, the glass's valence edge passes over one filled level for every 20 anions, which in oxides usually puts it 0.2 to 0.7 eV under the highest, and with nitrogen can put it further. Its conduction edge passes over up to as many empty levels that are spread over fewer than ten atoms.", "run_times": ["r²SCAN and HSE06 on the channel's crystal (4 atoms): 11 s on 16 vCPUs (Intel Xeon).", "melt, quench and vibrations of the glass with PET-MAD, 6 runs (108 atoms): 1,524 to 2,472 s each on 4 vCPUs (AMD EPYC).", "r²SCAN relaxation of the glass in the DFT code, 6 runs (108 atoms): 68 to 1,044 s each on 16 vCPUs (AMD EPYC, Intel Xeon).", "levels of the glass in the DFT code, once with HSE06 and twice with dielectric-dependent PBE0, 6 runs (108 atoms): 237 to 652 s each on 16 vCPUs (AMD EPYC, Intel Xeon).", "melt and quench of the insulator on the channel with PET-MAD, 10 runs (285 atoms): 1,079 to 2,873 s each on 16 vCPUs (AMD EPYC, Intel Xeon).", "r²SCAN relaxation of the stack in the DFT code, 10 runs (375 atoms): 447 to 1,017 s each on 16 vCPUs (AMD EPYC, Intel Xeon)."]}